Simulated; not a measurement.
{"formula": "BaY2Ge3O10", "space_group": "P2_1/m", "property": "electric field gradients and quadrupole couplings", "method": {"name": "r²SCAN", "program": "dft", "known_error": "In our tests on 74 crystals, 83 quadrupole couplings of various elements lay typically 10% from the measured ones, and within 25% four times in five, though small ones can be far off."}, "notes": ["The gradients are for atoms at rest. Vzz is the tensor's principal value of largest size. A coupling is the size of eQVzz/h, for the isotope's tabulated quadrupole moment Q (Stone, IAEA, INDC(NDS)-0833, 2021). A site's number counts its element's sites in the structure's order.", "The remaining notes are on the crystal's structure and ground state.", "The gap in r²SCAN is typically 20 to 30% too narrow, by our tests."], "caution": "Some of these results are doubtful; see the notes after them.", "structure": {"cell": {"a": 5.599, "b": 12.425, "c": 7.001, "beta": 106.41}, "sites": [["Ba", "2e", 0.2344, 0.25, 0.4879], ["Y", "4f", 0.1518, 0.6012, 0.1758], ["Ge", "2e", 0.4199, 0.25, 0.0246], ["Ge", "4f", 0.3052, 0.5523, 0.7017], ["O", "2e", 0.1202, 0.25, 0.8604], ["O", "2e", 0.6583, 0.25, 0.9119], ["O", "4f", 0.1165, 0.5402, 0.8633], ["O", "4f", 0.1358, 0.6174, 0.4875], ["O", "4f", 0.4318, 0.1384, 0.184], ["O", "4f", 0.4479, 0.0686, 0.6809]], "relaxed_in": "r²SCAN", "starting_structure": "a guess, made by putting other elements into another crystal's structure, and relaxing or resizing it with learned potentials"}, "values": {"sites": {"Ba": {"Vzz_1e21_V_per_m2": 14.3, "asymmetry": 0.52, "isotope": "137Ba", "quadrupole_coupling_size_MHz": 81.6, "highest_NQR_line_MHz": 42.6}, "Y": {"Vzz_1e21_V_per_m2": 7.4, "asymmetry": 0.66}, "Ge1": {"Vzz_1e21_V_per_m2": 4.55, "asymmetry": 0.94, "isotope": "73Ge", "quadrupole_coupling_size_MHz": 21.6, "highest_NQR_line_MHz": 3.32}, "Ge2": {"Vzz_1e21_V_per_m2": 9.02, "asymmetry": 0.8, "isotope": "73Ge", "quadrupole_coupling_size_MHz": 42.7, "highest_NQR_line_MHz": 6.74}, "O1": {"Vzz_1e21_V_per_m2": 8.96, "asymmetry": 0.14, "Vzz_axis": "towards a neighbouring Ge", "isotope": "17O", "quadrupole_coupling_size_MHz": 5.55, "highest_NQR_line_MHz": 1.66}, "O2": {"Vzz_1e21_V_per_m2": 9.57, "asymmetry": 0.04, "Vzz_axis": "towards a neighbouring Ge", "isotope": "17O", "quadrupole_coupling_size_MHz": 5.93, "highest_NQR_line_MHz": 1.78}, "O3": {"Vzz_1e21_V_per_m2": 8.22, "asymmetry": 0.07, "Vzz_axis": "towards a neighbouring Ge", "isotope": "17O", "quadrupole_coupling_size_MHz": 5.09, "highest_NQR_line_MHz": 1.52}, "O4": {"Vzz_1e21_V_per_m2": 9.08, "asymmetry": 0.14, "Vzz_axis": "towards a neighbouring Ge", "isotope": "17O", "quadrupole_coupling_size_MHz": 5.62, "highest_NQR_line_MHz": 1.68}, "O5": {"Vzz_1e21_V_per_m2": 10.2, "asymmetry": 0.69, "Vzz_axis": "at 23° to its shortest bond (to Ge)", "isotope": "17O", "quadrupole_coupling_size_MHz": 6.34, "highest_NQR_line_MHz": 1.76}, "O6": {"Vzz_1e21_V_per_m2": 9.3, "asymmetry": 0.15, "Vzz_axis": "towards a neighbouring Ge", "isotope": "17O", "quadrupole_coupling_size_MHz": 5.76, "highest_NQR_line_MHz": 1.72}}}, "ground_state": {"method": "r²SCAN", "program": "dft", "energy_above_hull_meV_per_atom": 2, "magnetic_order": "none"}, "notes_on_the_results": {"notes": ["By Löwdin's projections, O2's p orbital along the axis of Vzz holds 1.54 electrons, and the two across it 1.76 each on average; O5's p orbital along the axis of Vzz holds 1.51 electrons, and the two across it 1.78 each on average; O6's p orbital along the axis of Vzz holds 1.53 electrons, and the two across it 1.76 each on average. These counts move charge from anions to cations, so they compare only between sites with like neighbours, and to about 0.03 electron. In our tests such counts followed large changes of a gradient, but not always those of about 10%.", "Where the asymmetry is near 1, Vzz's sign and axis say little."]}, "run_times": {"this_property": ["r²SCAN single point with electric field gradients (32 atoms, 80 k-points): 16 s on 16 vCPUs (AMD EPYC).", "r²SCAN single point (32 atoms, 80 k-points): 24 s on 16 vCPUs (AMD EPYC).", "Together these used 11 vCPU-minutes."]}}